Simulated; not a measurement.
{"series": "Ions by the loss of Me from BMe₃₋ₙ(OMe)ₙ, in the gas", "what_changes": "the number of Me ligands that OMe replaces, n", "about": "These values are gathered from the members' own records, and the series may have further members that aren't given here. A pair of members is compared in the methods that have both. The methods disagree on it if two put it in opposite orders, each by more than any stated margin, and it's otherwise too close to tell if one is within that margin. Signs are counted likewise. A percentage is null where the mean size is within the margin. Agreement between methods doesn't show that they're right.", "quantities": [{"quantity": "the threshold at 0 K of dissociative attachment, with the electron on what is lost, in eV", "methods_and_checks": ["A threshold is the least energy that an electron has to bring for the parts at rest, with no barrier or resonance calculated, and a negative one means that the step gives out energy. Single points in PySCF, in a triple-zeta basis with diffuse functions (quadruple zeta for CCSD(T)), on ωB97X-D3(BJ) structures, with a shared spin–orbit shift and, unless the value is vertical, zero-point energy. A member may never have been made. Each ion has the lowest form that any start reached. Other isomers weren't searched for, and may lie lower. Thresholds of attachment aren't checked against measurements."], "members": [{"member": "e⁻ + BMe3 → BMe2 + CH3⁻", "ωB97M-V": 4.43, "PBE0-D3(BJ)": 4.37, "r²SCAN-D4": 4.2, "B2GP-PLYP-D3(BJ)": 4.37, "CCSD(T)": 4.35}, {"member": "e⁻ + BMe2(OMe) → BMe(OMe) + CH3⁻", "ωB97M-V": 4.39, "PBE0-D3(BJ)": 4.31, "r²SCAN-D4": 4.16, "B2GP-PLYP-D3(BJ)": 4.31, "CCSD(T)": 4.29}, {"member": "e⁻ + BMe(OMe)2 → B(OMe)2 + CH3⁻", "ωB97M-V": 4.54, "PBE0-D3(BJ)": 4.44, "r²SCAN-D4": 4.3, "B2GP-PLYP-D3(BJ)": 4.45, "CCSD(T)": 4.45}], "agreement": {"margin": 0.05, "all methods": {"on_each_member's_sign": {"agree": 3, "disagree": 0}, "on_each_pair's_order": {"agree": 2, "disagree": 0, "too_close_to_tell": 1}}, "PBE0-D3(BJ) against ωB97M-V": {"on_each_member's_sign": {"agree": 3, "disagree": 0}, "on_each_pair's_order": {"agree": 2, "disagree": 0, "too_close_to_tell": 1}, "mean_difference": -0.08, "mean_absolute_difference_as_percent_of_the_mean_size": 1.8, "mean_absolute_difference_in_changes_between_members_as_percent_of_their_mean_size": 26.7}, "r²SCAN-D4 against ωB97M-V": {"on_each_member's_sign": {"agree": 3, "disagree": 0}, "on_each_pair's_order": {"agree": 2, "disagree": 0, "too_close_to_tell": 1}, "mean_difference": -0.233, "mean_absolute_difference_as_percent_of_the_mean_size": 5.2, "mean_absolute_difference_in_changes_between_members_as_percent_of_their_mean_size": 6.7}, "B2GP-PLYP-D3(BJ) against ωB97M-V": {"on_each_member's_sign": {"agree": 3, "disagree": 0}, "on_each_pair's_order": {"agree": 2, "disagree": 0, "too_close_to_tell": 1}, "mean_difference": -0.0767, "mean_absolute_difference_as_percent_of_the_mean_size": 1.7, "mean_absolute_difference_in_changes_between_members_as_percent_of_their_mean_size": 20.0}, "CCSD(T) against ωB97M-V": {"on_each_member's_sign": {"agree": 3, "disagree": 0}, "on_each_pair's_order": {"agree": 2, "disagree": 0, "too_close_to_tell": 1}, "mean_difference": -0.09, "mean_absolute_difference_as_percent_of_the_mean_size": 2.0, "mean_absolute_difference_in_changes_between_members_as_percent_of_their_mean_size": 13.3}}}, {"quantity": "the threshold at 0 K of dissociative ionisation, in eV", "methods_and_checks": ["A threshold is the least energy that an electron has to bring for the parts at rest, with no barrier or resonance calculated, and a negative one means that the step gives out energy. Single points in PySCF, in a triple-zeta basis with diffuse functions (quadruple zeta for CCSD(T)), on ωB97X-D3(BJ) structures, with a shared spin–orbit shift and, unless the value is vertical, zero-point energy. A member may never have been made. Each ion has the lowest form that any start reached. Other isomers weren't searched for, and may lie lower. The check that follows covers only the members that are marked as within it. On 16 measured thresholds of dissociative ionisation (of halomethanes, three hydrides and three carbonyls), ωB97M-V is off by a mean of 0.25 eV (2.1%), which passes the limit of 3% that was set beforehand, as do its trends."], "members": [{"member": "e⁻ + BMe3 → BMe2⁺ + CH3 + 2 e⁻", "ωB97M-V": 10.35, "PBE0-D3(BJ)": 10.37, "r²SCAN-D4": 10.18, "B2GP-PLYP-D3(BJ)": 10.31, "CCSD(T)": 10.47}, {"member": "e⁻ + BMe2(OMe) → BMe(OMe)⁺ + CH3 + 2 e⁻", "ωB97M-V": 10.01, "PBE0-D3(BJ)": 10.04, "r²SCAN-D4": 9.89, "B2GP-PLYP-D3(BJ)": 9.9, "CCSD(T)": 10.08}, {"member": "e⁻ + BMe(OMe)2 → B(OMe)2⁺ + CH3 + 2 e⁻", "ωB97M-V": 10.47, "PBE0-D3(BJ)": 10.48, "r²SCAN-D4": 10.36, "B2GP-PLYP-D3(BJ)": 10.33, "CCSD(T)": 10.54}], "agreement": {"margin": 0.05, "all methods": {"on_each_member's_sign": {"agree": 3, "disagree": 0}, "on_each_pair's_order": {"agree": 2, "disagree": 0, "too_close_to_tell": 1}}, "PBE0-D3(BJ) against ωB97M-V": {"on_each_member's_sign": {"agree": 3, "disagree": 0}, "on_each_pair's_order": {"agree": 3, "disagree": 0}, "mean_difference": 0.02, "mean_absolute_difference_as_percent_of_the_mean_size": 0.2, "mean_absolute_difference_in_changes_between_members_as_percent_of_their_mean_size": 4.3}, "r²SCAN-D4 against ωB97M-V": {"on_each_member's_sign": {"agree": 3, "disagree": 0}, "on_each_pair's_order": {"agree": 3, "disagree": 0}, "mean_difference": -0.133, "mean_absolute_difference_as_percent_of_the_mean_size": 1.3, "mean_absolute_difference_in_changes_between_members_as_percent_of_their_mean_size": 13.0}, "B2GP-PLYP-D3(BJ) against ωB97M-V": {"on_each_member's_sign": {"agree": 3, "disagree": 0}, "on_each_pair's_order": {"agree": 2, "disagree": 0, "too_close_to_tell": 1}, "mean_difference": -0.0967, "mean_absolute_difference_as_percent_of_the_mean_size": 0.9, "mean_absolute_difference_in_changes_between_members_as_percent_of_their_mean_size": 21.7}, "CCSD(T) against ωB97M-V": {"on_each_member's_sign": {"agree": 3, "disagree": 0}, "on_each_pair's_order": {"agree": 3, "disagree": 0}, "mean_difference": 0.0867, "mean_absolute_difference_as_percent_of_the_mean_size": 0.8, "mean_absolute_difference_in_changes_between_members_as_percent_of_their_mean_size": 10.9}}}, {"quantity": "the threshold at 0 K of dissociative attachment, with the electron on what remains, in eV", "methods_and_checks": ["A threshold is the least energy that an electron has to bring for the parts at rest, with no barrier or resonance calculated, and a negative one means that the step gives out energy. Single points in PySCF, in a triple-zeta basis with diffuse functions (quadruple zeta for CCSD(T)), on ωB97X-D3(BJ) structures, with a shared spin–orbit shift and, unless the value is vertical, zero-point energy. A member may never have been made. Each ion has the lowest form that any start reached. Other isomers weren't searched for, and may lie lower. Thresholds of attachment aren't checked against measurements."], "members": [{"member": "e⁻ + BMe3 → BMe2⁻ + CH3", "ωB97M-V": 4.43, "PBE0-D3(BJ)": 4.41, "r²SCAN-D4": 4.23, "B2GP-PLYP-D3(BJ)": 4.36}, {"member": "e⁻ + BMe2(OMe) → BMe(OMe)⁻ + CH3"}, {"member": "e⁻ + BMe(OMe)2 → B(OMe)2⁻ + CH3", "PBE0-D3(BJ)": 4.06, "r²SCAN-D4": 3.9, "B2GP-PLYP-D3(BJ)": 4.06, "CCSD(T)": 3.99}]}]}